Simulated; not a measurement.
{"formula": "SrCu8As4", "space_group": "I4/m", "property": "orbital make-up of the electronic states", "method": {"name": "r²SCAN, with Löwdin's projections of the states", "program": "our DFT code", "known_error": "In our tests on 61 crystals, our DFT code and VASP agreed within 0.05 eV on a centre and 1 point on a share nine times in ten, but another choice of orbitals often changes a share by 10 to 60% of itself, and typically moves a centre by 0.1 eV, or by 0.3 for an early metal's d and 0.7 for a metal's p."}, "notes": ["Our DFT code projects the states on free atoms' orbitals, made orthogonal by Löwdin's method, and our own script averages over energy, so counts and shares are approximate.", "A shell's centre is the mean energy of the middle 80% of its filled states, over all its element's atoms, and its marks are the means around their 10% and 90% points. Its count includes its share of the bonds, so a formally empty shell has one too.", "Energies are from the Fermi level, and states are counted down to −12 eV, or −17 for As 4s and As 4p. A shell may have gaps between its marks, so its centre is a mean and needn't be a level. Weight in a distant band can pull a mark far out, and the centre too.", "Densities of states are of both spins, and are converged to about 5%, except beside narrow peaks and in dips. Those at the Fermi level are averaged over about 0.1 eV, so beside a steep edge they take in its tail.", "The rest of the states lies in shells that aren't named, such as most elements' outer s, or in no orbital, as between the atoms. Most metals' empty p shells aren't projected on, so their neighbours' counts and shares take in part of that weight.", "The empty d shell of Sr is projected on for the shares, and not for the counts.", "The d shell of Sr is wide enough to take in part of the neighbours' states, so its weight at the Fermi level can be too high."], "values": {"filled_shells": {"Cu 3d": {"electrons_per_atom": 9.7, "centre_eV": -3.13, "lower_mark_eV": -4.6, "upper_mark_eV": -1.9}, "As 4s": {"electrons_per_atom": 1.7, "centre_eV": -11.51, "lower_mark_eV": -12.6, "upper_mark_eV": -4.8}, "As 4p": {"electrons_per_atom": 4.3, "centre_eV": -3.75, "lower_mark_eV": -6.4, "upper_mark_eV": -0.6}}, "states_at_the_fermi_level_per_eV_per_atom": 0.28, "mean_states_per_eV_per_atom_in_ranges_from_the_fermi_level": {"−1.5 to 0 eV": 0.49, "−0.3 to 0 eV": 0.32, "0 to 0.3 eV": 0.27, "0 to 1.5 eV": 0.17}, "shares_at_the_fermi_level_percent": {"As 4p": 50, "Cu 3d": 31, "Sr 4d": 5, "As 4s": 2, "the rest": 12}, "states_at_the_fermi_level_per_eV_per_atom_of_its_element": {"Sr 4d": 0.18, "Cu 3d": 0.14, "As 4s": 0.019, "As 4p": 0.46}}, "structure": {"cell": {"a": 10.343, "c": 3.892}, "sites": [["Sr", "2a", 0, 0, 0], ["Cu", "8h", 0.0216, 0.3741, 0], ["Cu", "8h", 0.2104, 0.6761, 0], ["As", "8h", 0.249, 0.4321, 0]], "relaxed_in": "r²SCAN", "starting_structure": "a calculated one, made by putting other elements into a structure from the Materials Project or the Crystallography Open Database and relaxing it with the learned potential PET-OMat"}, "ground_state": {"method": "r²SCAN", "program": "our DFT code", "energy_above_hull_meV_per_atom": 0, "magnetic_order": "none"}, "notes_on_the_results": {"notes": ["Within 1.5 eV of the Fermi level the density of states, per eV and atom and averaged over about 0.1 eV, is highest (0.62) at the lower end of that range. Within 1.5 eV of the Fermi level it is lowest (0.085) at +0.75 eV."]}, "run_times": {"this_property": ["Our DFT code, r²SCAN single point with density of states, 2 runs (13 atoms, 10×10×10 k-mesh, 18×18×18 k-mesh for the density of states): 86 s to 1.9 min each on 16 vCPUs (AMD EPYC).", "Of these, the runs added for the analysis of the shells (methods run: r²SCAN) used 30 vCPU-minutes.", "Of these, the runs added for the analysis of the Fermi level (methods run: r²SCAN) used 23 vCPU-minutes.", "A calculation may also rest on runs that weren't added for it."]}}